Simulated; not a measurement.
{"formula": "Tl3LaCe2Se6", "space_group": "C2/m", "property": "relaxed structure and formation energy", "method": {"name": "r²SCAN+rVV10", "program": "our DFT code", "known_error": "On compounds with a large volume per atom in our tests, it missed measured formation enthalpies by 0.06 eV per atom and volumes by 1.7% on average. Its competing phases and elements may have used any of our builds. Put on one zero, their energies agreed within 0.13 meV per atom in nine of ten, but about one magnetic run in fifty ended in another state."}, "notes": ["A learned potential took the relaxation's first steps, and DFT finished it. No distortion of lower symmetry was looked for, except any that an order of spins or orbitals brings, so the crystal may be unstable against one.", "The values with spin–orbit coupling rest on a further run, with no atom moved and the spins started along c. All the others leave it out. In our tests on six compounds, our DFT code and VASP differed by 0.01 eV per atom on average in the coupling's effect on the formation energy.", "The hull is built from a list of measured and predicted phases of these elements, in the same method. Most of those were relaxed by a learned potential and then loosely by DFT, which in a few left the potential's cell as it was.", "Without spin–orbit coupling, which lowers free atoms of Tl, Pb, Bi and Po, the cohesive energy is too high.", "A label such as Tl1 counts that element's sites, in the structure's order.", "Our list of phases has no other structure of this formula, so none was compared.", "r²SCAN leaves the 4f electron of trivalent Ce at the Fermi level, which can make an insulator a metal. A partly filled 4f shell has several states in r²SCAN, and a calculation can end in one that is up to 0.1 eV per atom above the lowest.", "r²SCAN+rVV10 can choose the wrong magnetic order, or give one to a crystal that really has none.", "The moment on Ce is the spin alone, without the orbital moment, which opposes the spin and is usually larger."], "caution": "Some of these results are doubtful; see the notes after them.", "values": {"formation_energy_eV_per_atom": -1.6, "energy_above_hull_meV_per_atom": 0, "cohesive_energy_eV_per_atom": 4.62, "band_gap_eV": 1.01, "gap_is_direct": true, "least_direct_gap_eV": 1.01, "density_g_per_cm3": 6.67, "volume_Å3_per_atom": 31.23, "magnetic_order": "antiferromagnetic", "kind_of_order_is_decided_in_this_method": true, "net_moment_μB_per_formula_unit": 0.0, "formation_energy_with_spin_orbit_eV_per_atom": -1.561, "band_gap_with_spin_orbit_eV": 0.94, "dimensions_of_bonding": 3, "is_polar": false, "nearest_neighbours_Å": {"Ce–Se": 2.98, "La–Se": 3.01, "Tl–Se": 3.31}, "neighbours": {"Tl1": "6 Se (2 at 3.31 and 4 at 3.33 Å) [TlSe₆ octahedron, angles 81 to 99°]", "Tl2": "6 Se (2 at 3.31 and 4 at 3.34 Å) [TlSe₆ octahedron, angles 81 to 99°]", "La": "6 Se at 3.01 Å [LaSe₆ octahedron, angles 86 to 94°]", "Ce": "6 Se (4 at 2.98 and 2 at 2.99 Å) [CeSe₆ octahedron, angles 86 to 93°]", "Se1": "2 Ce at 2.98 Å, 1 La at 3.01 Å and 3 Tl (1 at 3.31 and 2 at 3.34 Å)", "Se2": "2 Ce at 2.98 and 2.99 Å, 1 La at 3.01 Å and 3 Tl (1 at 3.31, 1 at 3.33 and 1 at 3.34 Å)"}, "lowest_mixture_of_other_formulas": [{"formula": "TlCeSe2", "space_group": "R-3m", "share_of_atoms": 0.667, "formation_energy_eV_per_atom": -1.577, "structure_is_by_analogy": true}, {"formula": "TlLaSe2", "space_group": "R-3m", "share_of_atoms": 0.333, "formation_energy_eV_per_atom": -1.645, "structure_is_by_analogy": true}], "energy_above_that_mixture_meV_per_atom": 0}, "structure": {"cell": {"a": 7.539, "b": 13.059, "c": 8.018, "beta": 108.28}, "sites": [["Tl", "2a", 0, 0, 0], ["Tl", "4g", 0, 0.3337, 0], ["La", "2d", 0, 0.5, 0.5], ["Ce", "4h", 0, 0.1667, 0.5], ["Se", "4i", 0.2349, 0, 0.713], ["Se", "8j", 0.2394, 0.3319, 0.7138]], "relaxed_in": "r²SCAN+rVV10", "before_relaxation": {"source": "a calculated one from the Alexandria database", "space_group": "C2/m", "cell": {"a": 7.582, "b": 13.135, "c": 8.112, "beta": 108.14}, "sites": [["Tl", "2a", 0, 0, 0], ["Tl", "4g", 0, 0.3339, 0], ["La", "2d", 0, 0.5, 0.5], ["Ce", "4h", 0, 0.1668, 0.5], ["Se", "4i", 0.2324, 0, 0.7092], ["Se", "8j", 0.2387, 0.3314, 0.7101]]}}, "notes_on_the_results": {"notes": ["A run with spin–orbit coupling can settle in several states, so it was started both afresh and from the saved density of a run without the coupling. The start from the density gives the values with the coupling, since it ended 197 meV per Ce atom below the fresh start, which had a gap of 0.33 eV. These starts can't rule out a still lower state. Each run that read the density was on our DFT code, and its time includes a repeat of the run that saved it.", "The lowest orders that were compared lie within 1 meV per magnetic atom of each other, so in this method the crystal would order only below about 10 K, if at all, unless other pairs of spins couple more strongly.", "Through its 6 Se, each Tl shares edges with 6 Tl, 2 La and 4 Ce, and corners with 2 La and 4 Ce. Through its 6 Se, La shares edges with 6 Tl and 6 Ce, and corners with 6 Tl. Through its 6 Se, Ce shares edges with 6 Tl, 3 La and 3 Ce, and corners with 6 Tl.", "The formation energy is relative to hcp Tl, double hcp La, fcc Ce and trigonal Se.", "The band gap is direct, at the zone-boundary point k = (0.5, 0.5, −0.5). The valence bands are as high at the zone-boundary point k = (0, 0, 0.5), to within 0.01 eV. Here k is in the reciprocal axes of the conventional cell.", "Beside the open 4f shell of trivalent Ce, the gap in r²SCAN+rVV10 usually opens at the 4f levels, and one of this size was typically a third of HSE06's in our tests."]}, "run_times": {"relaxation_and_ground_state": ["The learned potential PET-MAD, first guess at the structure, which DFT may not use (12 atoms): 10 s on 4 vCPUs (AMD EPYC).", "Our DFT code, r²SCAN+rVV10 single point (12 atoms, 3×3×3 k-mesh, spin-polarised): 3.4 min on 4 vCPUs (Intel Xeon).", "Our DFT code, r²SCAN+rVV10 single point, 10 runs (spin-polarised): from 37 s to 2.2 min (both of those: 24 atoms, 32 k-points, light settings) on 16 vCPUs, summing to 14 min.", "Our DFT code, r²SCAN+rVV10 relaxation, 3 runs (12 atoms, spin-polarised): from 2.6 min to 4.8 min (both of those: 108 k-points, 2 steps) on 16 vCPUs (Intel Xeon), summing to 11 min.", "Our DFT code, r²SCAN+rVV10 single point (12 atoms, 60 k-points, light settings): 17 s on 4 vCPUs (Intel Xeon).", "Our DFT code, r²SCAN+rVV10 single point, 4 runs (24 atoms, 32 k-points, spin-polarised, light settings): 35 to 49 s each on 16 vCPUs (Intel Xeon), summing to 2.9 min.", "Our DFT code, r²SCAN+rVV10 single point with band energies, 3 runs (12 atoms, spin-polarised): from 2.0 min (3×3×3 k-mesh, bands at 10 k-points) to 5.5 min (108 k-points, bands at 58 k-points) on 16 vCPUs (Intel Xeon), summing to 12 min.", "Our DFT code, r²SCAN+rVV10+SOC single point with band energies, 2 runs (12 atoms, 3×3×3 k-mesh): 16 min (bands at 10 k-points) and 34 min (with a search for the band edges over many further k-points) on 16 vCPUs (Intel Xeon).", "Our DFT code, r²SCAN+rVV10+SOC single point with band energies (12 atoms, 3×3×3 k-mesh, bands at 10 k-points): 21 min on 4 vCPUs (Intel Xeon).", "Together these used 26 vCPU-hours."]}}